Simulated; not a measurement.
{"formula": "BaLaCuSe3", "space_group": "Pnma", "property": "surface energy and band edges", "of": {"face": "(0 0 1)", "termination": "Ba, with Se at 1.46 Å beneath it as cut"}, "method": {"name": "r²SCAN+rVV10 on a slab, with HSE06 for the band edges that are marked so", "program": "dft", "known_error": "In our tests on ten faces, ionisation energies were on average 0.4 eV off in HSE06 and 0.8 in r²SCAN, and up to 1.1 and 1.7 too low (MgO), and seven faces' affinities 0.3 and 0.4 eV off on average, and up to 0.9 and 1.2; the surface energy is untested."}, "notes": ["The band edges are the crystal's own, and leave out the face's states in the gap.", "The cut isn't flat, but goes round some atoms.", "The cut breaks 12.5 Ba–Se (3.27 to 3.44 Å) bonds per nm², for the two new faces together.", "The slab is bare and stoichiometric. A learned potential (PET-OMat) chose its cut and starting positions, from which r²SCAN+rVV10 relaxed it, with its middle held. A reconstruction may have been missed.", "The remaining notes are on the crystal's structure and ground state.", "r²SCAN+rVV10 puts Cu's and Ag's filled d levels too high, so such a compound's gap is typically 0.6 to 1.1 eV too narrow, and can close."], "values": {"surface_energy_J_per_m2": 0.72, "ionisation_energy_eV": 2.97, "electron_affinity_eV": 1.59, "ionisation_energy_hse06_eV": 3.41, "electron_affinity_hse06_eV": 1.48, "gap_at_face_eV": 1.2, "filled_surface_states_above_valence_top_eV": 0.19, "tensile_surface_stress_averaged_over_directions_N_per_m": -0.6, "outer_atoms_move_out_from_slab_middle_A": {"Ba": -0.55}}, "structure": {"cell": {"a": 11.218, "b": 4.275, "c": 13.792}, "sites": [["Ba", "4c", 0.2188, 0.25, 0.005], ["La", "4c", 0.4873, 0.25, 0.7655], ["Cu", "4c", 0.2623, 0.25, 0.2831], ["Se", "4c", 0.0965, 0.25, 0.399], ["Se", "4c", 0.2435, 0.25, 0.6821], ["Se", "4c", 0.4467, 0.25, 0.3795]], "relaxed_in": "r²SCAN+rVV10", "starting_structure": "a calculated one from the Materials Project", "slab": {"atoms": 48, "thickness_A": 27.6, "surface_cell": {"a": 4.27, "b": 11.22, "gamma": 90.0}}}, "ground_state": {"method": "r²SCAN+rVV10", "program": "dft", "energy_above_hull_meV_per_atom": 0, "magnetic_order": "none"}, "notes_on_the_results": {"notes": ["The remaining notes are on the crystal's structure and ground state.", "An estimate puts this formula's other structure higher. It rests on a stored DFT result in the DFT code's r²SCAN, shifted by a fit to the scale of the DFT code's r²SCAN+rVV10. Only the shift depends on a structure that a learned potential relaxed."]}, "run_times": {"this_property": ["The learned potential PET-OMat, first guess at the structure, which DFT may not use (24 atoms): 12 s on 4 vCPUs (AMD EPYC).", "The learned potential PET-OMat, screening and relaxations of candidate slabs, 4 runs (at most 128 atoms): from 38 s (1 face) to 6.7 min (14 faces) on 16 vCPUs, summing to 9.3 min.", "r²SCAN+rVV10 relaxation in a fixed cell, 4 runs (cell with vacuum): from 27 s (48 atoms, 8 k-points, 4 steps) to 3.2 min (72 atoms, 12 k-points, 6 steps) on 16 vCPUs, summing to 5.2 min.", "r²SCAN+rVV10 relaxation in a fixed cell (24 atoms, 8 k-points, cell with vacuum, 6 steps): 83 s on 4 vCPUs (Intel Xeon Platinum 8488C).", "r²SCAN+rVV10 single point, 4 runs (cell with vacuum): from 13 s (24 atoms, 10 k-points) to 2.3 min (72 atoms, 14 k-points) on 16 vCPUs (Intel Xeon), summing to 3.6 min.", "r²SCAN+rVV10 single point, 6 runs: from 15 s (24 atoms, 6 k-points, cell with vacuum) to 72 s (24 atoms, 10 k-points, cell with vacuum) on 4 vCPUs, summing to 4.1 min.", "r²SCAN+rVV10 single point with band energies, 3 runs: from 17 s (24 atoms, 24 k-points, bands at 1 k-point) to 4.7 min (72 atoms, 14 k-points, bands at 21 k-points, cell with vacuum) on 16 vCPUs, summing to 6.7 min.", "r²SCAN+rVV10 single point with band energies (24 atoms, 12 k-points, bands at 1 k-point): 22 s on 4 vCPUs (Intel Xeon Platinum 8488C).", "HSE06 single point (24 atoms, 24 k-points): 34 s on 32 vCPUs (AMD EPYC).", "HSE06 single point, 2 runs (cell with vacuum): 49 s (24 atoms, 6 k-points) and 3.7 min (48 atoms, 4 k-points) on 16 vCPUs (Intel Xeon).", "Together these used 8.5 vCPU-hours.", "These runs were for 3 cuts of its faces together."]}}